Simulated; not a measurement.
{"material": "amorphous In₅₄Sn₃₂Si₁₄ oxide", "family": "amorphous oxide semiconductors", "design": {"base": "In", "second": "Si", "second_percent": 14, "third": "Sn", "third_percent": 32, "fourth": null, "fourth_percent": 0}, "nominal_atomic_percent": {"In": 19.78, "O": 63.37, "Si": 5.13, "Sn": 11.72}, "method": "The learned potential PET-MAD-S 1.6 cooled 6 melts of about 101 atoms (starting temperature 3500 to 4100 K) at 76 to 90 K/ps, with its pressure corrected to DFT's, to 45% of their starting temperature, and then to 300 K in a few ps. r²SCAN+rVV10 then relaxed each glass's atoms and volume at 0 K. Springs kept the hot anions from pairing. So fast a quench leaves more disorder than a real glass has, and the composition may really crystallise or unmix. VASP then calculated the cells in r²SCAN+rVV10 at one k-point, without spin. A cell counts as relaxed if no force is over 0.15 eV/Å. A learned potential proposes how the ions follow a strain or a field, and directions in which it slides are pinned. That can leave one cell's modulus a fifth too high. The moduli are Voigt's averages, an upper bound. Neighbours are counted within 1.32 times the cation's usual distance to its three nearest anions, and their means are over the cations. The mean bond length averages each kind of bond's median. The formation energy is from the elements' crystals and molecules, whose runs had their own cutoff and k-meshes, with no correction. The electrons' responses are plain r²SCAN's. ε∞ is from our DFT code, by perturbation theory on a 3×3×3 mesh, with the cells as VASP had relaxed them. The ions' part of κ is VASP's, with Born charges from a finite field at one k-point. The spectrum is VASP's, of independent electrons on a 3×3×3 mesh, with the empty bands raised by HSE06's shift. Tauc's line is fitted where α is 30,000 to 200,000 per cm, and no gap is given where it ends well below the cells' lowest transitions. The index is at 633 nm, from our DFT code's ε∞, with that spectrum's dispersion.", "check_against_measurements": {"summary": "Against measurements on dense films and bulk glasses of oxides and oxynitrides, this method's mean error, and its root-mean-square error in a change, were: density 1% low and 5% (45 cases); Young's modulus 18% low and 21% (29 cases); index 1% high and 3% (34 cases); dielectric constant κ 3% low and 37% (76 cases); Tauc gap 13% low and 23% (31 cases, and 1 with no value). Over amorphous materials of all sorts, they were 1% high and 2% for 50 bond lengths, and 1% high and 13% for 53 coordination numbers. No formation energy or thermal conductivity was compared. Those cases had ε∞ from VASP's finite field at one k-point, so the index and κ with our DFT code's ε∞ haven't been compared with measurements.", "properties": {"density": {"bar": "met", "least_change_taken_as_resolved": "12%"}, "Young's modulus": {"bar": "missed, with an error in a change of 21% (23% among films), against a bar of 11% and 64% for predicting no change", "least_change_taken_as_resolved": "26%"}, "refractive index": {"bar": "missed, with an error in a change of 4.1% among films, against a bar of 3.5% and 19% for predicting no change", "least_change_taken_as_resolved": "7%"}, "dielectric constant κ": {"bar": "missed, with an error in a change of 37% (45% among films), against a bar of 15% and 90% for predicting no change", "least_change_taken_as_resolved": "57%"}, "mean bond length": {"bar": "missed, with an error in a change of 2.7% among films, against a bar of 2% and 22% for predicting no change", "least_change_taken_as_resolved": "4%"}, "mean coordination number": {"bar": "missed, with an error in a change of 13% (15% among films), against a bar of 10% and 69% for predicting no change", "least_change_taken_as_resolved": "17%"}}}, "density_g_per_cm3": {"mean": 6.138, "standard_error": 0.076, "cells": 6}, "youngs_modulus_gpa": {"mean": 104.759, "standard_error": 3.07, "cells": 6}, "refractive_index": {"mean": 2.037, "standard_error": 0.014, "cells": 4}, "static_dielectric_constant": {"mean": 13.443, "standard_error": 0.783, "cells": 4}, "mean_coordination": {"mean": 5.518, "standard_error": 0.058, "cells": 6}, "mean_bond_length_angstrom": {"mean": 2.073, "standard_error": 0.005, "cells": 6}, "formation_energy_ev_per_atom": {"mean": -1.95, "standard_error": 0.007, "cells": 6}, "reuss_lower_bound_on_youngs_modulus_gpa": 84.75, "neighbours": {"In": {"O": {"number": 5.717, "median_distance_angstrom": 2.159}}, "O": {"In": {"number": 1.786, "median_distance_angstrom": 2.159}, "Si": {"number": 0.328, "median_distance_angstrom": 1.638}, "Sn": {"number": 1.076, "median_distance_angstrom": 2.065}}, "Si": {"O": {"number": 4.065, "median_distance_angstrom": 1.638}}, "Sn": {"O": {"number": 5.817, "median_distance_angstrom": 2.065}}}, "notes_on_the_results": {"remarks": ["HSE06's highest filled and lowest empty levels at Γ, which may be a defect's, lie 2.42, 2.59, 2.34, 2.62 eV apart in the cells. It puts the six levels on each side of the gap 1.12 eV further apart, on average, than r²SCAN does.", "No Tauc gap is given, since the fitted line ends below the cells' lowest transitions.", "The cells' own indices are 2.022, 2.040, 2.076, 2.010, and those cells' mean density is 6.062 g/cm³."]}, "run_times": ["r²SCAN response to a field in our DFT code, 4 runs (101 atoms): 28 to 35 s each on one H100."]}